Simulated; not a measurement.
{"fragment": "SiH3SiH2SiH2", "formula": "Si3H7", "covered_by": "Br*, 10 in the cell, or 7.4 a nm²", "face": "Mo₃Si(110)", "about": "Part of a network of reactions for the thermal atomic layer deposition of Mo3Si on itself. The slab was cut from the crystal at rev-vdW-DF2's lattice (a = 4.891 Å), and is 6.7 Å thick, with its lowest 44% of atoms held and Si outermost. In rev-vdW-DF2 it had the lowest surface energy of 15 endings of 5 low-index faces that aren't polar, each in its smallest cell, at chemical potentials midway between those of the film's equilibria with its two neighbouring solids. In rev-vdW-DF2's tests of this slab with Cl, CO and an adatom, a finer k-mesh than the energies' moved an energy of adsorption by up to 0.008 eV (0.5%), a wider cell (where the site was the same) by 0.005 eV (0.3%), and more held layers by 0.05 eV (3.1%), where the percentages are of those energies' mean size.", "method": "Plane-wave PAW DFT in our DFT code. rev-vdW-DF2 made the structures and vibrations, from starts that learned potentials proposed, and r²SCAN+rVV10, optB88-vdW and RPBE are single points on those structures. optB88-vdW is close kin to rev-vdW-DF2, so their agreement shows little. RPBE has no dispersion, so it binds large fragments too weakly, to the slab and to each other. A star marks what is adsorbed. Energies are electronic, with no zero-point energy unless they say so. PET-MAD ran with D3 dispersion. The slab is Mo48Si24, with its lowest 32 atoms held, in a cell of 1.35 nm² by 27.5 Å, with a dipole correction. Its k-mesh is 2×2 shifted for structures and 3×3 shifted for energies, which are extrapolated from a Gaussian smearing of 0.2 eV. Each energy had a search for lower electronic states. rev-vdW-DF2's also tested for a magnet, and the other methods have spin only where it found one. In a bond or a structure the slab's atoms are marked (s) and the layer's (l), and z is from the slab's highest atom under the layer alone. Atoms count as bonded within 1.22 times the sum of their covalent radii plus 0.1 Å, and hollows of different stacking aren't told apart. Wavenumbers are with the slab held still, so by the reduced mass the stretch of a bond to one of its atoms is too low, by up to about half where that atom is much the lighter. The layer is held still too, so the stretch of a heavy atom's bond to one of its light atoms can be several times too low. The layer's copies are spectators, and whatever the equation names is added to them. Every structure has that same count, which stay whole on the slab but are arranged anew, and its energy is taken against the layer alone, as its own search arranged it, which needn't be the lowest way. What is added can squeeze the spectators into the rest of a small cell, which can cost more than on a wide face at this coverage. Only a metal atom that is added, bare or in a complex, may bond to spectators, and not if one of its ligands is their like. Any other bond to one counts as another species, and so as another step. Whether such a layer would form, or last at a process's temperature, isn't tested here.", "the_layer_alone_in_rev-vdW-DF2": {"copies_by_their_bonds": {"Br to 1 Mo and 1 Si": 6, "Br to 1 Mo": 2, "Br to 1 Si": 2}}, "known_errors": ["Against 9 binding energies of H, O and small molecules on Ru, Rh and Ir, derived from measurements, the mean absolute error was 0.33 eV (29% of the mean size) in rev-vdW-DF2, 0.49 (43%) in r²SCAN+rVV10, 0.33 (29%) in optB88-vdW and 0.29 (25%) in RPBE. In rev-vdW-DF2, all of them were too strong. RPBE's error is mostly that of NH₃ and two alkanes, which it binds too weakly or not at all. In rev-vdW-DF2, 7 differences between them of over 0.2 eV (0.61 on average) were 25% off, and 100% had the right sign. So rev-vdW-DF2 missed our pass mark (0.2 eV and 25%, with differences under 50% off and 85% right in sign). Trends between faces are barely tested. No measured case had a halogen, a precursor or a large ligand, or was on Mo or a compound.", "That check is of clean faces. Among spectators only two values were checked, water's binding among O on Ru and CO's barrier to burning among O on Rh (with 0.44 of a layer, against the measured 0.5), and the mean absolute error was 0.18 eV (20% of the mean size) in rev-vdW-DF2, 0.33 (37%) in r²SCAN+rVV10, 0.18 (21%) in optB88-vdW and 0.27 (30%) in RPBE. These are too few for a pass.", "A lower arrangement may exist. A fragment that is no step's reactant has seldom had such a start.", "Of 161 random states and tops on covered faces, a search twice as long from another seed found one lower by over 0.1 eV for 29 (18%), by 1.12 eV at most, and only a higher one for 25. It found one for 1 of the 2 that had none.", "In 14 random cases with no spin in the narrower cells, VASP's r²SCAN+rVV10 gave the saddles' heights over their two ends within 0.008 eV of this program's on average (1.0% of their mean size), and 0.04 eV at worst."], "search": "The learned potential PET-MAD relaxed 64 starts, and then 48 changes to the lowest. Some were set aside, as it bonded to a spectator (17 starts); a spectator rose out of contact with the slab (13 starts); it broke up (1 start). Another learned potential relaxed the lowest again. DFT relaxed 4 of the proposed structures.", "reaction": "3 SiH4(g) → SiH3SiH2SiH2* + 2.5 H2(g)", "its_energy_eV": {"covered": {"rev-vdW-DF2": 0.14, "r²SCAN+rVV10": 0.22, "optB88-vdW": 0.18, "RPBE": 1.52, "range": "1.38 eV, 268% of their mean size (0.08 eV without RPBE)", "signs": "agree"}, "clean": {"rev-vdW-DF2": -1.97, "r²SCAN+rVV10": -2.07, "optB88-vdW": -1.69, "RPBE": -0.87}}, "rise_from_the_clean_face_eV": {"rev-vdW-DF2": 2.12, "r²SCAN+rVV10": 2.29, "optB88-vdW": 1.86, "RPBE": 2.39, "range": "0.53 eV, 24% of their mean size (0.43 eV without RPBE)", "signs": "agree"}, "in_rev-vdW-DF2": {"bonded": "Si to 1 Mo and 1 Si; H to 1 Mo", "bonded_on_the_clean_face": "Si to 2 Mo and 1 Si; H to 1 Mo (×2); Si to 2 Mo and 2 Si", "bonds_to_the_slab_Å": {"Si1–Si(s)": [2.32], "Si1–Mo(s)": [2.86], "H2–Mo(s)": [1.93]}, "own_bonds_Å": {"Si1–H2": 1.62, "Si1–H3": 1.49, "Si1–Si4": 2.35, "Si4–H5": 1.5, "Si4–H6": 1.49, "Si4–Si7": 2.35, "Si7–H8": 1.49, "Si7–H9": 1.49, "Si7–H10": 1.49}, "bader_charge_e": 0.08, "bader_charges_e": {"Si1": 1.05, "Si4": 1.41, "Si7": 2.0}, "work_function_eV": {"the_layer_alone": 5.41, "with_it": 5.24}, "wavenumbers_cm-1": "41 52 89 92 137 168 179 261 351 396 425 458 488 508 622 669 699 771 839 892 916 920 1203 1498 2110 2146 2156 2162 2167 2173", "to_the_nearest_spectators_Å": ["H3–Br(l) 2.73", "Si1–Br(l) 3.23", "H10–Br(l) 3.49"], "structure_Å": "Si1 0.00 0.00 1.71; H2 0.46 -1.44 1.15; H3 1.32 0.68 1.73; Si4 -0.61 -0.23 3.97; H5 0.17 0.89 4.60; H6 -2.07 0.02 4.20; Si7 0.10 -2.26 4.90; H8 -0.86 -3.36 4.57; H9 0.16 -2.11 6.39; H10 1.45 -2.61 4.39; Mo(s) 0.42 -1.35 -0.77; Si(s) -1.22 0.71 -0.13; Br(l) 4.00 1.20 1.59; Br(l) -2.61 -1.91 1.83; Br(l) 3.61 -3.27 1.73"}, "run_times": ["a search for a fragment's layers with the learned potential PET-MAD (92 atoms): 2,892 s on 16 vCPUs (AMD EPYC).", "anneals by molecular dynamics, and relaxations with a learned potential, and not DFT (82 atoms): 86 s on one shared H100.", "relaxations with a learned potential, and not DFT, 2 runs (82 to 92 atoms): 1 to 2 s each on one shared H100.", "rev-vdW-DF2 relaxation of a slab in our DFT code, 9 runs (82 to 92 atoms): 75 to 481 s each on 16 vCPUs (AMD EPYC, Intel Xeon).", "rev-vdW-DF2 single point on a slab in our DFT code, with a search for lower electronic states, 4 runs (82 to 92 atoms): 53 to 367 s each on 16 vCPUs (AMD EPYC, Intel Xeon).", "a search for a fragment's poses with the learned potential PET-MAD (82 atoms): 605 s on 16 vCPUs (AMD EPYC).", "a search for a fragment's poses among spectators with the learned potential PET-MAD (92 atoms): 347 s on 16 vCPUs (AMD EPYC).", "r²SCAN+rVV10 single point on a slab in our DFT code, with a search for lower electronic states, 2 runs (82 to 92 atoms): 157 to 317 s each on 16 vCPUs (AMD EPYC, Intel Xeon).", "optB88-vdW single point on a slab in our DFT code, with a search for lower electronic states, 2 runs (82 to 92 atoms): 155 to 193 s each on 16 vCPUs (AMD EPYC, Intel Xeon).", "RPBE single point on a slab in our DFT code, with a search for lower electronic states, 2 runs (82 to 92 atoms): 39 to 58 s each on 16 vCPUs (AMD EPYC).", "rev-vdW-DF2 force constants of an adsorbate by finite differences in our DFT code, 2 runs (92 atoms): 517 to 1,053 s each on 16 vCPUs (AMD EPYC)."]}